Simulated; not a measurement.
{"formula": "KB3O5", "space_group": "C2/c", "property": "band gap", "method": {"name": "HSE06, without phonons or spin–orbit coupling, but for the values that name the coupling", "program": "dft"}, "values": {"band_gap_eV": 7.66, "gap_type": "direct", "valence_top_at": "Γ", "conduction_bottom_at": "Γ", "least_direct_gap_eV": 7.66, "band_gap_with_spin_orbit_eV": 7.66}, "structure": {"cell": {"a": 9.624, "b": 8.777, "c": 9.083, "beta": 104.3}, "sites": [["K", "8f", 0.0796, 0.1622, 0.4426], ["B", "8f", 0.0762, 0.4584, 0.9358], ["B", "8f", 0.1738, 0.2426, 0.8178], ["B", "8f", 0.2078, 0.4981, 0.2394], ["O", "8f", 0.0811, 0.4857, 0.1013], ["O", "8f", 0.0867, 0.2981, 0.9052], ["O", "8f", 0.166, 0.4473, 0.3737], ["O", "8f", 0.1761, 0.0886, 0.7955], ["O", "8f", 0.2478, 0.1594, 0.247]], "relaxed_in": "r²SCAN", "starting_structure": "a calculated one from the Materials Project"}, "ground_state": {"method": "r²SCAN", "program": "dft", "energy_above_hull_meV_per_atom": 5, "band_gap_eV": 6.55, "magnetic_order": "none"}, "notes_on_the_results": {"notes": ["Spin–orbit coupling doesn't change the gap in r²SCAN on this structure, and so is taken not to change HSE06's."], "on_the_method": {"known_error": "In our tests on 19 crystals other than halides to which it gave over 6 eV, HSE06 missed the measured gap, mostly an edge of absorption, by 0.65 eV on average, and was usually too narrow."}}, "run_times": {"this_property": ["HSE06 single point with band energies (36 atoms, 16 k-points, bands at 3 k-points): 27 s on 16 vCPUs (AMD EPYC).", "r²SCAN+SOC single point with band energies (36 atoms, 30 k-points, with a search for the band edges over many further k-points): 46 s on 16 vCPUs (Intel Xeon).", "Together these used 19 vCPU-minutes.", "Of these, the runs added for a study of the band edges with spin–orbit coupling (methods run: r²SCAN+SOC) used 12 vCPU-minutes.", "A calculation may also rest on runs that weren't added for it."]}}